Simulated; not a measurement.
{"formula": "ScGeTe3", "space_group": "P2_1/m", "property": "band gap", "method": {"name": "HSE06, without phonons or spin–orbit coupling, but for the values that name the coupling", "program": "dft", "known_error": "In our tests HSE06 closed several narrow gaps, of up to 0.3 eV, and an optical one of 0.75 eV. A zero can also be false where the real crystal has a lower symmetry."}, "notes": ["The calculation keeps the crystal's symmetry, so it could miss a gap that needs orbitals or charges to order, or atoms to pair."], "values": {"band_gap_eV": 0.0, "band_gap_with_spin_orbit_eV": 0.0}, "structure": {"cell": {"a": 7.314, "b": 3.952, "c": 10.271, "beta": 92.07}, "sites": [["Sc", "2e", 0.0723, 0.25, 0.3333], ["Ge", "2e", 0.4134, 0.25, 0.7159], ["Te", "2e", 0.0941, 0.25, 0.8391], ["Te", "2e", 0.392, 0.25, 0.1613], ["Te", "2e", 0.7524, 0.25, 0.4933]], "relaxed_in": "r²SCAN+rVV10", "starting_structure": "a calculated one from the Alexandria database"}, "ground_state": {"method": "r²SCAN+rVV10", "program": "dft", "energy_above_hull_meV_per_atom": 72, "band_gap_eV": 0.0, "band_gap_with_spin_orbit_eV": 0.0, "magnetic_order": "none"}, "notes_on_the_results": {"notes": ["When HSE06 is made self-consistent with spin–orbit coupling, there is still no gap."]}, "run_times": {"this_property": ["HSE06 single point with band energies (10 atoms, 72 k-points, bands at 9 k-points): 3.2 min on 16 vCPUs (AMD EPYC).", "r²SCAN+SOC single point with band energies (10 atoms, 100 k-points, with a search for the band edges over many further k-points): 24 s on 16 vCPUs (AMD EPYC).", "HSE06+SOC single point with band energies (10 atoms, 72 k-points, bands at 2 k-points): 43 min on 32 vCPUs (AMD EPYC).", "r²SCAN single point (10 atoms, 36 k-points): 11 s on 4 vCPUs (AMD EPYC).", "r²SCAN single point (10 atoms, 320 k-points): 14 s on 16 vCPUs (AMD EPYC).", "r²SCAN single point with band energies (10 atoms, 150 k-points, bands at 232 k-points): 16 s on 16 vCPUs (AMD EPYC).", "Together these used 24 vCPU-hours."]}}